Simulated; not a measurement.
{"formula": "BaGaAlTe4", "space_group": "P4/nbm", "property": "point defect", "of": {"defect": "Al on Ga's site"}, "method": {"name": "HSE06 supercell at one k-point, with the atoms held where r²SCAN+rVV10 left them after a search in PBEsol, and corrected for its size", "program": "VASP 6.6.1, with our DFT code for the band gap and the permittivities, and pydefect 0.10.1 for the correction"}, "notes": ["Charges from +2 to −2 were calculated, in a supercell of 56 atoms whose images lie 13.4 Å apart. There, at one mean-value k-point, away from Γ, VASP relaxed 14 defect structures with PBEsol, and then, with r²SCAN+rVV10, the best at each charge that the defect held. A relaxation stops, often at its first step in the second functional, once it is predicted to gain under 4 meV more in the first or 8 meV in the second, and that gain is counted. One that runs out of steps may have up to 50 meV left. The size correction (after Kumagai and Oba) uses a static permittivity of 9.3 to 11.8 by axis.", "An electron that might trap itself beside it wasn't sought. Only the nearest neighbours are listed, so longer bonds may be left out.", "The remaining notes are on the crystal's structure and ground state.", "The gap in r²SCAN+rVV10 is typically 20 to 30% too narrow, by our tests.", "With spin–orbit coupling a gap in r²SCAN+rVV10 is usually too narrow, so it needn't be nearer the real one than the gap without."], "values": {"host_band_gap_eV": 1.67, "stable_charges": [0], "transition_levels": []}, "structure": {"origin_choice": 2, "cell": {"a": 8.511, "c": 6.724}, "sites": [["Ba", "2a", 0.25, 0.25, 0], ["Ga", "2c", 0.75, 0.25, 0], ["Al", "2d", 0.75, 0.25, 0.5], ["Te", "8m", 0.0812, 0.9188, 0.2525]], "relaxed_in": "r²SCAN+rVV10", "starting_structure": "a calculated one, made by putting other elements into a structure from the Materials Project or the Crystallography Open Database and relaxing it with the learned potential PET-OMat"}, "ground_state": {"method": "r²SCAN+rVV10", "program": "our DFT code", "energy_above_hull_meV_per_atom": 0, "magnetic_order": "none"}, "notes_on_the_results": {"notes": ["VASP then ran HSE06 on one of the defect's structures and on the perfect cell, with the atoms held. Those are the states that were stable in r²SCAN or might become so, and the hybrid hasn't tested any other charge. The valence-band top is the perfect cell's highest level, moved by r²SCAN's step from its k-point to the true top, and the gap of 1.7 eV is HSE06's by our DFT code. These values leave out spin–orbit coupling, which narrows the ground state's gap by 0.25 eV.", "The defect is neutral at every Fermi level, with no level found in the gap. No positive state was found to be stable in the gap. No negative state was found to be stable in the gap.", "Counting from the valence-band top, the study from r²SCAN+rVV10's energies, in the same gap, has no level in the gap.", "At a charge of 0, it has 4 Te at 2.64 Å, where Ga had 4 Te at 2.65 Å."], "on_the_method": {"known_error": "This sort of defect wasn't checked systematically, but donors' levels deeper than 0.1 eV were 0.3 eV from measured ones on average, and anion vacancies' 0.5 eV."}}, "run_times": {"this_property": ["Our DFT code, r²SCAN single point, 2 runs (14 atoms): 13 s (24 k-points) and 21 s (72 k-points) on 4 vCPUs (AMD EPYC).", "Our DFT code, r²SCAN single point with band energies (14 atoms, 24 k-points, bands at 34 k-points): 16 s on 16 vCPUs (AMD EPYC).", "Our DFT code, r²SCAN single point with band energies, 2 runs (14 atoms, 24 k-points): 19 s (bands at 11 k-points) and 19 s (bands at 8 k-points) on 4 vCPUs (AMD EPYC).", "Our DFT code, HSE06 single point with band energies (14 atoms, 36 k-points, bands at 1 k-point): 3.0 min on 16 vCPUs (AMD EPYC).", "Our DFT code, r²SCAN single point with band energies (14 atoms, 54 k-points, bands at 4 k-points): 16 s on 4 vCPUs (AMD EPYC).", "Our DFT code, r²SCAN DFPT Γ-point phonons, permittivity and Born charges with their ground state (14 atoms, 54 k-points, further k-points of its own for the field's response): 78 s on 16 vCPUs (AMD EPYC).", "pydefect, finite-size charge corrections, 13 runs: 2 to 3 s each on 4 vCPUs, summing to 27 s.", "Its runs, timed or not, include those on the perfect crystal, and the semilocal search for the defect's structures."]}}